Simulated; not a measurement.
{"formula": "V6Rh12Zn", "space_group": "R-3", "property": "relaxed structure and formation energy", "method": {"name": "r²SCAN", "program": "dft", "known_error": "On alloys and other crystals with few anions or none in our tests, it missed measured formation enthalpies by 0.05 eV per atom and volumes by 1.5% on average. Its competing phases and elements may have used any of our builds. Put on one zero, their energies agreed within 0.13 meV per atom in nine of ten, but about one magnetic run in fifty ended in another state."}, "notes": ["A learned potential took the relaxation's first steps, and DFT finished it. No distortion of lower symmetry was looked for, except any that an order of spins or orbitals brings, so the crystal may be unstable against one.", "The hull is built from a list of measured and predicted phases of these elements, in the same method. Most of those were relaxed by a learned potential and then loosely by DFT, which in a few left the potential's cell as it was.", "In our tests the cohesive energies of 22 transition metals missed by 0.4 eV per atom on average, and a compound carries its elements' errors in proportion.", "The states at the Fermi level are averaged over about 0.1 eV.", "A label such as Rh1 counts that element's sites, in the structure's order.", "The formation energy is relative to bcc V, fcc Rh and hcp Zn.", "Our list of phases has no other structure of this formula, so none was compared."], "caution": "Some of these results are doubtful; see the notes after them.", "values": {"formation_energy_eV_per_atom": -0.361, "energy_above_hull_meV_per_atom": 86, "cohesive_energy_eV_per_atom": 5.35, "band_gap_eV": 0.0, "states_at_fermi_level_per_eV_per_atom": 0.82, "unenhanced_sommerfeld_coefficient_mJ_per_K2_per_mol_of_atoms": 1.92, "density_g_per_cm3": 10.34, "volume_Å3_per_atom": 13.57, "magnetic_order": "none", "kind_of_order_is_decided_in_this_method": false, "list_of_orders": [{"order": "parallel spins (0.3 μB on V)", "energy_meV_per_magnetic_atom": -0.8}, {"order": "no moments", "energy_meV_per_magnetic_atom": 0}], "dimensions_of_bonding": 3, "is_polar": false, "nearest_neighbours_Å": {"V–Rh": 2.49, "Rh–Zn": 2.74}, "neighbours": {"V": "9 Rh at 2.49 to 2.78 Å and 3 V (2 at 2.73 and 1 at 2.89 Å) [cuboctahedron]", "Rh1": "4 V at 2.49 to 2.73 Å, 7 Rh at 2.61 to 2.81 Å and 1 Zn at 2.74 Å [cuboctahedron]", "Rh2": "5 V at 2.58 to 2.78 Å, 6 Rh at 2.61 to 2.81 Å and 1 Zn at 2.75 Å [cuboctahedron]", "Zn": "12 Rh (6 at 2.74 and 6 at 2.75 Å) [cuboctahedron]"}, "shortest_distances_of_other_pairs_Å": {"V–Zn": 3.75}, "lowest_mixture_of_other_formulas": [{"formula": "VRh3", "space_group": "P6_3/mmc", "share_of_atoms": 0.526, "formation_energy_eV_per_atom": -0.424, "structure_is_from": "the Materials Project"}, {"formula": "VRh", "space_group": "Cmmm", "share_of_atoms": 0.316, "formation_energy_eV_per_atom": -0.442, "structure_is_from": "the Materials Project"}, {"formula": "VRh3Zn2", "space_group": "Cmmm", "share_of_atoms": 0.158, "formation_energy_eV_per_atom": -0.531, "structure_is_by_analogy": true}], "energy_above_that_mixture_meV_per_atom": 86}, "structure": {"cell": {"a": 11.68, "c": 6.549}, "sites": [["V", "18f", 0.0239, 0.2672, 0.3449], ["Rh", "18f", 0.0083, 0.1416, 0.6608], ["Rh", "18f", 0.0635, 0.5626, 0.6688], ["Zn", "3a", 0, 0, 0]], "relaxed_in": "r²SCAN", "before_relaxation": {"source": "a calculated one from the Alexandria database", "space_group": "R-3", "cell": {"a": 11.783, "c": 6.61}, "sites": [["V", "18f", 0.0244, 0.268, 0.3434], ["Rh", "18f", 0.0088, 0.1419, 0.6607], ["Rh", "18f", 0.0637, 0.5622, 0.6695], ["Zn", "3a", 0, 0, 0]]}}, "notes_on_the_results": {"notes": ["The VRh₃ in the mixture lies 9 meV per atom below a measured form, which is in space group Pm-3m (COD 1523066).", "The magnetic order is undecided, since the lowest states are too close to rank with confidence. One of them has a net moment of 1.2 μB per formula unit, and the values are for another.", "This is the lowest state found from 11 collinear starts. The list's distances and energies, per V, are from rougher runs with fewer k-points, on the structure relaxed from parallel spins. With the full k-points, and relaxed only where that promised a gain, this state lies within 0.1 meV per V of parallel spins."]}, "run_times": {"relaxation_and_ground_state": ["The learned potential PET-OMat, first guess at the structure, which DFT may not use (19 atoms): 11 s on 4 vCPUs (AMD EPYC).", "r²SCAN single point, 3 runs (19 atoms): from 25 s (135 k-points, light settings) to 44 s (32 k-points, spin-polarised) on 4 vCPUs (Intel Xeon), summing to 96 s.", "r²SCAN single point, 18 runs: from 8 s to 5.0 min (both of those: 19 atoms, 135 k-points, spin-polarised, light settings) on 16 vCPUs, summing to 20 min.", "r²SCAN relaxation (19 atoms, 175 k-points, 6 steps): 14 s on 16 vCPUs (Intel Xeon).", "r²SCAN single point with band energies (19 atoms, 6×6×6 k-mesh, bands at 154 k-points): 13 s on 16 vCPUs (AMD EPYC).", "Together these used 5.6 vCPU-hours."]}}